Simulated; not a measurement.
{"formula": "HfS2", "space_group": "R-3m", "property": "Seebeck coefficient against doping and temperature", "of": {"carriers": "holes"}, "method": {"name": "Boltzmann equation at a constant relaxation time, on r²SCAN's bands with spin–orbit coupling and without rVV10", "program": "The DFT code and BoltzTraP2 26.3.1", "known_error": "In our only tests with gaps over 1 eV in r²SCAN, on three oxides and TiCoSb, whose gaps reach 2.2 eV, it fell short of all 14 measured coefficients, typically by a third. Our checks add no k-points between the lines that a note describes, so a value can occasionally be off by several times what they show, above all where many bands cross near an edge, as in a supercell."}, "notes": ["Each mass is that of one parabolic band with as many holes and the same conductivity or Seebeck coefficient.", "The values without an axis are for grains of all orientations side by side.", "While one sign of carrier conducts, the coefficient depends on how the relaxation time changes with energy, and not on its length. The second set of values has scattering in proportion to the density of states, which in doped crystals missed measurements by more, nearly always falling short, and sometimes had the wrong sign.", "The highest power factor is sought among the dopings of 10¹⁷ to 10²¹ per cm³ that give the coefficient the carriers' own sign, and leave the Fermi level within 0.5 eV of the gap.", "Doping only moves the Fermi level in the static crystal's bands, which is crude at 10²¹ per cm³. Phonon drag and polarons are left out, and whether the crystal can be so doped or so heated isn't calculated.", "The remaining notes are on the crystal's structure and ground state.", "The gap in r²SCAN+rVV10 is typically 20 to 30% too narrow, by our tests."], "caution": "Some of these results are doubtful; see the notes after them.", "values": {"net_doping_per_cm3": [1e+18, 1e+19, 1e+20, 1e+21], "seebeck_coefficient_microvolt_per_K": {"300 K": [596, 398, 200, 52], "600 K": [667, 468, 272, 100], "900 K": [693, 516, 319, 138]}, "seebeck_coefficient_with_scattering_by_density_of_states_microvolt_per_K": {"300 K": [589, 391, 190, 27], "600 K": [641, 442, 243, 63], "900 K": [656, 478, 280, 94]}, "seebeck_coefficient_by_axis_microvolt_per_K": {"a": {"300 K": [643, 444, 247, 73], "600 K": [720, 521, 322, 132], "900 K": [718, 565, 367, 172]}, "c": {"300 K": [582, 384, 184, 30], "600 K": [639, 440, 242, 63], "900 K": [672, 476, 278, 91]}}, "conductivity_over_relaxation_time_1e18_per_ohm_m_s": {"300 K": [0.031, 0.31, 3.1, 29], "600 K": [0.03, 0.3, 3.0, 29], "900 K": [0.03, 0.29, 2.9, 28]}, "conductivity_over_relaxation_time_by_axis_1e18_per_ohm_m_s": {"a": {"300 K": [0.011, 0.11, 1.2, 22], "600 K": [0.016, 0.16, 1.7, 23], "900 K": [0.02, 0.2, 2.0, 24]}, "c": {"300 K": [0.072, 0.72, 7.0, 44], "600 K": [0.06, 0.59, 5.8, 40], "900 K": [0.05, 0.49, 4.8, 35]}}, "undoped_seebeck_coefficient_microvolt_per_K": {"600 K": -230, "900 K": -158}, "undoped_seebeck_coefficient_with_scattering_by_density_of_states_microvolt_per_K": {"600 K": -258, "900 K": -139}, "undoped_seebeck_coefficient_by_axis_microvolt_per_K": {"a": {"600 K": -740, "900 K": -452}, "c": {"600 K": 859, "900 K": 639}}, "undoped_conductivity_over_relaxation_time_1e18_per_ohm_m_s": {"600 K": 5.7e-05, "900 K": 0.0064}, "undoped_conductivity_over_relaxation_time_by_axis_1e18_per_ohm_m_s": {"a": {"600 K": 5.8e-05, "900 K": 0.0071}, "c": {"600 K": 5.4e-05, "900 K": 0.0052}}, "undoped_carriers_of_each_sign_per_cm3": {"600 K": 760000000000000.0, "900 K": 9.1e+16}, "fermi_level_below_the_valence_band_top_eV": {"300 K": [-0.13, -0.07, 0.0, 0.16], "600 K": [-0.29, -0.17, -0.05, 0.15], "900 K": [-0.48, -0.3, -0.11, 0.13]}, "conductivity_mass_in_electron_masses": {"300 K": [0.9, 0.9, 0.91, 0.96], "600 K": [0.92, 0.92, 0.93, 0.98], "900 K": [0.96, 0.96, 0.96, 1.0]}, "seebeck_mass_in_electron_masses": {"300 K": [2.2, 2.2, 2.1, 1.7], "600 K": [1.9, 1.9, 1.9, 1.8], "900 K": [1.8, 1.8, 1.8, 1.8]}, "highest_power_factor_over_relaxation_time_1e10_W_per_m_K2_s": {"300 K": 13, "600 K": 31, "900 K": 53}, "doping_at_that_power_factor_per_cm3": {"300 K": 2e+20, "600 K": 5e+20, "900 K": 9e+20}, "seebeck_coefficient_at_that_power_factor_microvolt_per_K": {"300 K": 165, "600 K": 149, "900 K": 146}, "gap_of_these_bands_eV": 1.31}, "structure": {"cell": {"a": 3.632, "c": 35.655}, "sites": [["Hf", "6c", 0, 0, 0.0824], ["S", "6c", 0, 0, 0.2106], ["S", "6c", 0, 0, 0.3755]], "relaxed_in": "r²SCAN+rVV10", "starting_structure": "a calculated one from the Alexandria database"}, "ground_state": {"method": "r²SCAN+rVV10", "program": "dft", "energy_above_hull_meV_per_atom": 0, "magnetic_order": "none"}, "notes_on_the_results": {"notes": ["The undoped crystal's own electrons and holes change the coefficient by 10 μV/K or more up to 10¹⁸ per cm³ at 900 K, and the second set's often at heavier doping and lower temperature too. Those values hang on the gap, and on giving electrons and holes the same relaxation time. r²SCAN usually makes a gap too narrow. HSE06 gives these bands a gap of 1.80 eV.", "The bands have a gap of 1.31 eV, against a gap of 1.31 eV without spin–orbit coupling.", "Within 0.3 eV of their top, the valence bands have maxima at Γ (one valley), at Γ (one valley, 0.05 eV lower), at the zone-boundary point k = (0, 0, 1.5) (one valley, 0.12 eV lower), at Γ (one valley, 0.16 eV lower) and further off at other points. Here k is in the reciprocal axes of the conventional cell. Valleys with a barrier of under 15 meV between them count as one. Where two bands cross, the interpolation can make the crossing look like a valley.", "The sums count the calculated bands' states within 1.2 eV of the band edges, with BoltzTraP2's limit on the Fermi function's argument (fd._FD_XMAX) set to 60. For the second set, our script finds the mean squared velocity at each energy in bins of 0.005 meV, on up to eight randomly shifted k-meshes.", "BoltzTraP2 interpolated the bands from 1,010 k-points that symmetry leaves distinct, and misses further points near the edges by about 1 meV. The crystal's lattice planes lie up to 11.9 Å apart, so each k-point near a band edge was put on a line of 16 across the zone, at right angles to those planes. As a check, the sums were repeated with lines of half as many, and with a Fourier series that is smoother from one line to the next, each time with other random shifts. That changes the given tables of Seebeck coefficients and conductivities by 1% or less, with a coefficient's size taken as at least 86 μV/K and at most 500.", "The undoped values hang on the gap, and the coefficient above all on the assumption that electrons and holes have the same relaxation time. At 600 and 900 K they hold only for a perfect crystal, since a real one's defects can outnumber so few carriers. At 300 K so few carriers cross the gap that they aren't given."]}, "run_times": {"this_property": ["r²SCAN single point, 2 runs (6 atoms): 6 s (100 k-points) and 9 s (338 k-points) on 4 vCPUs (AMD EPYC).", "r²SCAN single point with band energies, 3 runs (6 atoms, 100 k-points): from 6 s (bands at 39 k-points) to 9 s (bands at 61 k-points) on 4 vCPUs (AMD EPYC), summing to 22 s.", "r²SCAN+SOC single point with band energies, 3 runs (6 atoms, 100 k-points): from 10 s (bands at 42 k-points) to 16 s (bands at 111 k-points) on 16 vCPUs (AMD EPYC), summing to 40 s.", "r²SCAN+SOC single point with band energies, 4 runs (6 atoms, 100 k-points): from 72 s (bands at 191 k-points) to 5.7 min (bands at 190 k-points) on 4 vCPUs (Intel Xeon), summing to 10 min.", "BoltzTraP2, band interpolation and Boltzmann transport, 3 runs (6 atoms, 10 bands): from 17 s (514 irreducible k-points) to 34 s (1,010 irreducible k-points) on 4 vCPUs (AMD EPYC), summing to 77 s.", "BoltzTraP2, band interpolation and search for valleys (6 atoms, 10 bands, 254 irreducible k-points): 8 s on 4 vCPUs (AMD EPYC).", "Together these used 59 vCPU-minutes."]}}